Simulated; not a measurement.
{"formula": "Ca2RhSnGe", "space_group": "C2/m", "property": "orbital make-up of the electronic states", "method": {"name": "r²SCAN, with Löwdin's projections of the states", "program": "our DFT code", "known_error": "In our tests on 61 crystals, our DFT code and VASP agreed within 0.05 eV on a centre and 1 point on a share nine times in ten, but another choice of orbitals often changes a share by 10 to 60% of itself, and typically moves a centre by 0.1 eV, or by 0.3 for an early metal's d and 0.7 for a metal's p."}, "notes": ["Our DFT code projects the states on free atoms' orbitals, made orthogonal by Löwdin's method, and our own script averages over energy, so counts and shares are approximate.", "A shell's centre is the mean energy of the middle 80% of its filled states, over all its element's atoms, and its marks are the means around their 10% and 90% points. Its count includes its share of the bonds, so a formally empty shell has one too.", "Energies are from the Fermi level, and states are counted down to −12 eV, or −17 for Sn 5s, Sn 5p, Ge 4s and Ge 4p. A shell may have gaps between its marks, so its centre is a mean and needn't be a level. Weight in a distant band can pull a mark far out, and the centre too.", "Densities of states are of both spins, and are converged to about 5%, except beside narrow peaks and in dips. Those at the Fermi level are averaged over about 0.1 eV, so beside a steep edge they take in its tail.", "The rest of the states lies in shells that aren't named, such as most elements' outer s, or in no orbital, as between the atoms. Most metals' empty p shells aren't projected on, so their neighbours' counts and shares take in part of that weight.", "The empty d shell of Ca is projected on for the shares, and not for the counts.", "The d shell of Ca is wide enough to take in part of the neighbours' states, so its weight at the Fermi level can be too high.", "These states are calculated without spin–orbit coupling, which would split Sn 5p."], "values": {"filled_shells": {"Rh 4d": {"electrons_per_atom": 8.5, "centre_eV": -2.52, "lower_mark_eV": -4.1, "upper_mark_eV": -1.0}, "Sn 5s": {"electrons_per_atom": 1.6, "centre_eV": -7.31, "lower_mark_eV": -8.5, "upper_mark_eV": -4.3}, "Sn 5p": {"electrons_per_atom": 3.7, "centre_eV": -1.88, "lower_mark_eV": -4.0, "upper_mark_eV": -0.5}, "Ge 4s": {"electrons_per_atom": 1.6, "centre_eV": -8.74, "lower_mark_eV": -9.8, "upper_mark_eV": -4.1}, "Ge 4p": {"electrons_per_atom": 3.1, "centre_eV": -2.92, "lower_mark_eV": -4.5, "upper_mark_eV": -0.6}}, "states_at_the_fermi_level_per_eV_per_atom": 0.38, "mean_states_per_eV_per_atom_in_ranges_from_the_fermi_level": {"−1.5 to 0 eV": 0.6, "−0.3 to 0 eV": 0.48, "0 to 0.3 eV": 0.33, "0 to 1.5 eV": 0.46}, "shares_at_the_fermi_level_percent": {"Ca 3d": 28, "Rh 4d": 23, "Sn 5p": 21, "Ge 4p": 17, "Sn 5s": 1, "Ge 4s": 1, "the rest": 8}, "states_at_the_fermi_level_per_eV_per_atom_of_its_element": {"Ca 3d": 0.27, "Rh 4d": 0.43, "Sn 5s": 0.021, "Sn 5p": 0.4, "Ge 4s": 0.018, "Ge 4p": 0.33}}, "structure": {"cell": {"a": 11.217, "b": 4.425, "c": 10.855, "beta": 119.25}, "sites": [["Ca", "4i", 0.001, 0, 0.1613], ["Ca", "4i", 0.1897, 0, 0.6165], ["Rh", "4i", 0.269, 0, 0.1129], ["Sn", "4i", 0.4902, 0, 0.6298], ["Ge", "4i", 0.3419, 0, 0.9337]], "relaxed_in": "r²SCAN", "starting_structure": "a calculated one from the Open Quantum Materials Database"}, "ground_state": {"method": "r²SCAN", "program": "our DFT code", "energy_above_hull_meV_per_atom": 35, "magnetic_order": "none"}, "notes_on_the_results": {"notes": ["Within 1.5 eV of the Fermi level the density of states, per eV and atom and averaged over about 0.1 eV, is highest (0.83) at −1.05 eV. Within 1.5 eV of the Fermi level it is lowest (0.32) at +0.15 eV."]}, "run_times": {"this_property": ["Our DFT code, r²SCAN single point with density of states, 2 runs (10 atoms, 9×9×9 k-mesh, 16×16×16 k-mesh for the density of states): 1.8 to 2.0 min each on 16 vCPUs (AMD EPYC).", "Of these, the runs added for the analysis of the shells (methods run: r²SCAN) used 32 vCPU-minutes.", "Of these, the runs added for the analysis of the Fermi level (methods run: r²SCAN) used 29 vCPU-minutes.", "A calculation may also rest on runs that weren't added for it."]}}